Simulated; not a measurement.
{"material": "amorphous SiO₂/largely crystalline HfO₂ with an oxide layer of Ca, at 3.6×10¹⁴ cations/cm²", "family": "thinner and thicker dipole layers between amorphous silica and largely crystalline hafnia", "design": {"dopant": "Ca", "codopant": null, "share": 50, "cations": 4}, "added_cations_1e14_per_cm2": {"Ca": 3.63}, "method": "Learned potentials made this structure. NEP89 quenched the two films, and PET-MAD relaxed them, and then, with every mass set to 25 u, melted the middle of the stack at 5000 K, held it at 3200 K for 4.5 ps, cooled it to 1400 K in 9 ps and then to 100 K, and relaxed it. r²SCAN at 500 eV (PAW, Γ point, dipole correction) then relaxed it for up to 12 steps, towards 0.12 eV/Å. Atoms tagged 0 stayed where the potentials put them, and those tagged 2 moved as one body. The undoped stacks' and crystalline oxides' values were calculated beforehand in the DFT code, with the same PAW files. A threshold shift is the vacuum step of a blank, which is the same stack with a layer of HfO₂, less this stack's. The blank's layer has as many cations as this one. What HSE06 adds to the blank is taken from a blank with eight. No cell was tested for whether bonds still join the silica to the hafnia.", "check_against_measurements": "At this dose the method failed its check. With La, Al and Y, mean shifts from the blank were 0.165 V off, where predicting no shift gives 0.166, though the three came out in the measured order. From the stack with no layer, which wasn't the check's zero, they were 0.05 V off. The measured values were interpolated or scaled from other doses, and the other elements and quantities are unchecked at this one. No measured shift was compared for Ca.", "limits": "There is no silicon channel, gate metal or fixed charge, and the layer was put at the interface by hand. The potentials have no explicit long-range electrostatics. PET-MAD's energies favour large dipoles more than r²SCAN's do, so it probably exaggerates differences between layers. The slab's free faces can set its gap. The melt's height is fixed by an assumed volume for each oxide, which the added thickness mostly repeats.", "note": "This is one small glass. Its step scatters from glass to glass by 0.6 to 1.2 V, depending on the layer, so only the mean of many is a prediction. A state's shares are as the DFT code divides it among the atoms, and another division would give other shares.", "zero_of_the_shifts": "The blank only adds HfO₂ to HfO₂, which should shift nothing, yet its vacuum step lies 0.21 ± 0.05 V from that of the stack with no layer, for an unknown cause. So the zero of these shifts is unsure by about that much, and those from the blank were mostly more negative than the measured ones.", "threshold_shift_of_all_cells_V": {"mean": -0.455, "standard_error": 0.08, "cells": 128, "mean_from_the_stack_with_no_layer": -0.241}, "r2SCAN": {"vacuum_step_hafnia_less_silica_eV": -2.075, "slab_gap_eV": 3.457, "highest_filled_state_shares": {"O": 0.95, "Si": 0.03, "Hf": 0.02, "Ca": 0.01}, "lowest_empty_state_shares": {"O": 0.4, "Si": 0.0, "Hf": 0.6, "Ca": 0.0}, "threshold_shift_V": 0.825, "largest_force_left_eV_per_angstrom": 0.08, "dopants": {"Ca": {"effective_coordination_number": 5.44, "oxygen_bond_angstrom": 2.417, "share_of_its_oxygens_on_Si": 0.68, "share_of_its_oxygens_on_Hf": 0.64}}, "Si_O_Si_bridges": 43, "oxygens_on_one_Si": 11, "O_O_bonds": 0}, "structure_from_the_learned_potentials": {"cell_angstrom": [10.5, 10.5, 27.0], "elements": "O O Si O O O O O O Si Si Si Si O O Si O Si O O O Si Si O O Si O O Si O O O O Si O Si Si O O Si O O O O O O O O Si O O O Si O O O O Si Si Si Si O Si Si O O O O O Si O O Hf O O Hf O Hf Hf O O O Hf Hf O O Hf O Hf O Hf O O O Hf O Hf O O O O O Hf O O O O O O O O O O O O O O O O Hf O O Hf Hf O O O Hf O O Hf Hf O O O Hf O O Hf Hf O Hf Hf Hf Ca O O O Ca O Ca Ca", "tags": "11001001010010001110111011101010100111100110100101100101011000010011101021212121212121112222221211111221222211121111211111121122221122221221212211111111", "positions_angstrom": [[1.599, 2.243, 14.848], [4.452, 8.538, 9.65], [0.344, 5.976, 5.934], [9.718, 9.804, 5.123], [4.199, 2.987, 10.405], [4.152, 6.838, 7.621], [7.251, 0.693, 5.007], [3.509, 2.272, 12.959], [0.529, 8.757, 7.241], [7.309, 10.188, 11.104], [0.458, 9.596, 8.613], [3.5, 6.407, 6.194], [5.585, 5.629, 11.598], [6.832, 5.11, 6.484], [0.654, 3.058, 7.666], [5.507, 4.121, 6.352], [7.039, 10.28, 9.481], [9.732, 8.208, 10.988], [7.984, 5.469, 8.946], [6.113, 8.684, 7.626], [1.512, 2.018, 10.074], [5.338, 3.672, 9.47], [8.366, 5.464, 10.553], [4.323, 5.068, 5.737], [8.482, 1.911, 17.266], [2.079, 0.521, 10.602], [5.215, 4.211, 12.487], [5.189, 3.599, 7.86], [0.386, 2.06, 8.908], [5.562, 2.706, 5.48], [7.187, 5.862, 11.588], [8.28, 10.356, 7.21], [7.871, 1.232, 11.409], [6.818, 10.139, 7.893], [4.544, 0.043, 5.09], [8.851, 10.489, 14.344], [3.082, 1.679, 14.444], [3.699, 0.436, 10.56], [9.821, 8.873, 9.485], [5.759, 1.071, 5.644], [3.595, 9.379, 7.241], [4.734, 6.757, 12.257], [6.763, 2.926, 9.744], [9.48, 6.137, 6.864], [1.376, 0.52, 12.054], [8.721, 3.647, 7.214], [3.735, 7.748, 5.232], [1.696, 9.692, 9.7], [0.486, 8.895, 5.607], [9.374, 2.088, 9.46], [9.486, 6.594, 10.772], [1.92, 6.02, 6.412], [4.563, 8.34, 8.045], [8.787, 3.923, 11.043], [1.916, 9.595, 5.162], [5.295, 5.208, 10.027], [0.292, 7.362, 5.038], [4.309, 9.48, 10.981], [8.154, 2.515, 10.43], [8.717, 0.44, 5.739], [3.476, 9.358, 5.613], [0.119, 4.393, 5.455], [10.071, 3.192, 6.449], [3.786, 3.481, 11.92], [9.642, 1.796, 5.737], [0.574, 0.648, 8.237], [2.496, 4.418, 11.963], [0.592, 8.218, 11.863], [1.165, 0.008, 16.262], [8.234, 5.179, 7.351], [8.385, 9.023, 11.493], [5.866, 0.78, 7.24], [6.602, 5.898, 20.467], [9.052, 6.91, 15.819], [4.853, 7.012, 20.176], [8.28, 10.376, 17.848], [6.6, 4.525, 21.939], [4.89, 4.862, 17.825], [1.354, 3.235, 21.567], [1.469, 5.641, 16.326], [3.103, 4.526, 21.938], [6.39, 0.598, 18.388], [8.353, 8.485, 21.562], [4.664, 1.641, 17.388], [1.355, 9.74, 19.98], [3.318, 0.428, 18.323], [8.507, 7.147, 17.637], [0.08, 3.436, 16.947], [3.101, 5.898, 20.464], [3.102, 9.775, 21.939], [10.103, 0.652, 20.463], [10.102, 4.528, 21.939], [3.103, 2.085, 21.993], [6.603, 7.335, 21.991], [1.182, 9.495, 17.888], [1.354, 4.489, 19.983], [10.026, 5.197, 15.567], [9.764, 5.573, 18.256], [2.318, 7.698, 14.368], [3.103, 0.071, 14.266], [10.164, 9.664, 13.86], [8.351, 4.49, 19.984], [8.353, 3.234, 21.566], [2.834, 8.355, 17.502], [10.103, 2.087, 21.991], [3.102, 7.334, 21.989], [4.853, 1.763, 20.176], [10.103, 7.338, 21.99], [8.916, 10.261, 15.997], [10.348, 4.752, 13.8], [7.04, 8.622, 17.752], [8.351, 9.739, 19.979], [8.112, 4.397, 15.969], [10.229, 0.559, 18.377], [5.117, 0.005, 16.302], [3.321, 3.286, 17.799], [8.352, 7.014, 20.175], [3.135, 5.813, 18.358], [6.746, 5.729, 18.283], [1.551, 9.434, 13.35], [4.898, 7.93, 16.061], [4.472, 5.311, 15.953], [10.407, 1.526, 16.112], [6.602, 0.649, 20.466], [4.28, 2.26, 15.43], [6.071, 3.236, 17.485], [10.102, 9.778, 21.932], [1.354, 8.485, 21.563], [4.852, 9.736, 19.982], [1.354, 1.766, 20.176], [8.139, 3.752, 17.785], [1.648, 4.373, 17.868], [4.854, 4.487, 19.981], [6.603, 2.085, 21.992], [6.603, 9.776, 21.938], [4.853, 8.482, 21.565], [9.438, 1.573, 14.36], [8.352, 1.766, 20.175], [3.102, 0.649, 20.467], [3.122, 6.976, 16.0], [1.352, 7.015, 20.174], [4.968, 9.144, 17.646], [10.102, 5.9, 20.467], [4.854, 3.234, 21.565], [2.486, 6.666, 12.19], [9.902, 8.519, 18.002], [5.798, 9.784, 11.662], [3.296, 8.915, 12.095], [0.663, 2.977, 12.806], [7.384, 10.244, 13.818], [5.892, 3.892, 14.815], [5.284, 9.44, 14.154]]}, "structure_after_r2SCAN": {"cell_angstrom": [10.5, 10.5, 27.0], "elements": "O O Si O O O O O O Si Si Si Si O O Si O Si O O O Si Si O O Si O O Si O O O O Si O Si Si O O Si O O O O O O O O Si O O O Si O O O O Si Si Si Si O Si Si O O O O O Si O O Hf O O Hf O Hf Hf O O O Hf Hf O O Hf O Hf O Hf O O O Hf O Hf O O O O O Hf O O O O O O O O O O O O O O O O Hf O O Hf Hf O O O Hf O O Hf Hf O O O Hf O O Hf Hf O Hf Hf Hf Ca O O O Ca O Ca Ca", "tags": "11001001010010001110111011101010100111100110100101100101011000010011101021212121212121112222221211111221222211121111211111121122221122221221212211111111", "positions_angstrom": [[1.584, 2.256, 14.734], [4.355, 8.507, 9.631], [0.344, 5.976, 5.934], [9.718, 9.804, 5.123], [4.152, 3.045, 10.288], [4.152, 6.838, 7.621], [7.251, 0.693, 5.007], [3.303, 2.362, 12.73], [0.529, 8.757, 7.241], [7.283, 10.199, 11.227], [0.458, 9.596, 8.613], [3.5, 6.407, 6.194], [5.582, 5.698, 11.542], [6.832, 5.11, 6.484], [0.654, 3.058, 7.666], [5.507, 4.121, 6.352], [7.019, 10.299, 9.5], [9.703, 8.181, 10.933], [7.968, 5.469, 8.938], [6.113, 8.684, 7.626], [1.436, 2.058, 10.088], [5.338, 3.74, 9.44], [8.387, 5.444, 10.529], [4.323, 5.068, 5.737], [8.448, 1.874, 16.846], [2.034, 0.55, 10.574], [5.13, 4.265, 12.373], [5.189, 3.599, 7.86], [0.351, 2.061, 8.88], [5.562, 2.706, 5.48], [7.196, 5.794, 11.578], [8.28, 10.356, 7.21], [7.904, 1.276, 11.338], [6.818, 10.139, 7.893], [4.544, 0.043, 5.09], [8.734, 10.523, 13.923], [3.049, 1.707, 14.21], [3.649, 0.502, 10.471], [9.82, 8.851, 9.442], [5.759, 1.071, 5.644], [3.595, 9.379, 7.241], [4.792, 6.856, 12.238], [6.748, 3.018, 9.77], [9.48, 6.137, 6.864], [1.322, 0.549, 12.017], [8.721, 3.647, 7.214], [3.735, 7.748, 5.232], [1.682, 9.698, 9.704], [0.486, 8.895, 5.607], [9.324, 2.092, 9.349], [9.512, 6.559, 10.735], [1.92, 6.02, 6.412], [4.563, 8.34, 8.045], [8.85, 3.91, 10.981], [1.916, 9.595, 5.162], [5.267, 5.29, 9.98], [0.292, 7.362, 5.038], [4.234, 9.536, 10.88], [8.152, 2.532, 10.361], [8.717, 0.44, 5.739], [3.476, 9.358, 5.613], [0.119, 4.393, 5.455], [10.071, 3.192, 6.449], [3.709, 3.586, 11.755], [9.642, 1.796, 5.737], [0.574, 0.648, 8.237], [2.46, 4.564, 11.752], [0.594, 8.21, 11.776], [0.962, -0.215, 15.672], [8.234, 5.179, 7.351], [8.313, 8.911, 11.372], [5.866, 0.78, 7.24], [6.571, 5.887, 20.027], [9.006, 6.938, 15.404], [4.822, 7.001, 19.736], [8.222, 10.346, 17.41], [6.57, 4.514, 21.5], [4.899, 4.814, 17.41], [1.324, 3.224, 21.128], [1.453, 5.531, 15.926], [3.073, 4.514, 21.498], [6.369, 0.598, 17.978], [8.323, 8.474, 21.123], [4.691, 1.606, 17.002], [1.325, 9.729, 19.541], [3.276, 0.408, 17.885], [8.428, 7.14, 17.213], [-0.033, 3.424, 16.661], [3.071, 5.887, 20.025], [3.072, 9.764, 21.499], [10.072, 0.641, 20.023], [10.072, 4.517, 21.5], [3.072, 2.074, 21.554], [6.572, 7.323, 21.552], [1.114, 9.456, 17.423], [1.324, 4.478, 19.544], [9.996, 5.232, 15.184], [9.71, 5.611, 17.843], [2.254, 7.692, 14.17], [3.088, 0.111, 14.084], [9.987, 9.649, 13.49], [8.32, 4.479, 19.545], [8.323, 3.223, 21.127], [2.771, 8.326, 17.153], [10.072, 2.075, 21.552], [3.071, 7.323, 21.55], [4.822, 1.752, 19.737], [10.072, 7.326, 21.551], [8.593, 10.191, 15.53], [10.337, 4.748, 13.45], [6.971, 8.603, 17.4], [8.321, 9.728, 19.539], [8.099, 4.4, 15.586], [10.249, 0.563, 17.881], [5.114, -0.057, 15.918], [3.336, 3.232, 17.434], [8.322, 7.003, 19.736], [3.113, 5.774, 17.91], [6.724, 5.725, 17.865], [1.442, 9.466, 13.317], [4.873, 7.83, 15.77], [4.466, 5.244, 15.56], [10.357, 1.51, 15.758], [6.572, 0.638, 20.027], [4.314, 2.276, 15.096], [6.094, 3.211, 17.084], [10.072, 9.767, 21.493], [1.323, 8.474, 21.124], [4.822, 9.725, 19.542], [1.324, 1.755, 19.736], [8.189, 3.729, 17.385], [1.656, 4.272, 17.448], [4.823, 4.476, 19.542], [6.573, 2.073, 21.553], [6.573, 9.764, 21.498], [4.823, 8.471, 21.126], [9.35, 1.583, 14.05], [8.322, 1.754, 19.736], [3.072, 0.638, 20.028], [3.096, 6.878, 15.718], [1.322, 7.003, 19.735], [4.913, 9.113, 17.278], [10.071, 5.889, 20.028], [4.823, 3.222, 21.125], [2.474, 6.798, 11.914], [9.821, 8.538, 17.579], [5.69, 9.789, 11.555], [3.247, 8.984, 12.028], [0.687, 3.018, 12.448], [7.325, 10.304, 13.192], [5.989, 3.858, 14.496], [5.105, 9.256, 13.804]]}, "run_times": ["melt and quench of 2 cells with the learned potential PET-MAD, 64 runs (152 atoms): 1,801 to 5,402 s each on 4 vCPUs (AMD EPYC, Intel Xeon).", "r²SCAN relaxation, 128 runs (152 atoms): 85 to 883 s each on 16 vCPUs (AMD EPYC, Intel Xeon).", "HSE06 single point, 4 runs (152 atoms): 352 to 643 s each on 16 vCPUs (AMD EPYC, Intel Xeon)."]}